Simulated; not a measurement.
{"formula": "YRh4Ga2Al", "space_group": "R-3m", "property": "optical response and colour of a metal", "method": {"name": "r²SCAN", "program": "dft", "known_error": "In our tests on 21 metals, its reflectance near 633 nm missed the measured one by 4 percentage points in the median, but by 19 to 28 in copper, TiN and AuAl₂, and in an earlier test by 38 in VN."}, "notes": ["The spectrum is that of independent particles, without local fields or spin–orbit coupling. The free electrons' damping isn't calculated, but taken as 0.1 eV. The transitions between bands are smeared by 0.1 eV, and their lifetimes, which would smooth peaks and dips, are left out.", "A reflectance is a flat surface's at normal incidence, and the colour is that of its mirror reflection in daylight. They and ε are means over polarisations. The film is free-standing and has that mean ε, and the sunlight is AM1.5G. The sphere is far smaller than the wavelength, and a value for a range is a mean over photon energy.", "The lowest plasmon is taken as the first energy at which ε₁ rises through zero with an ε₂ under 2, or under 5 if that zero is sharp. The strongest peak of energy loss can lie far higher. Over 8 eV ε₁ often grazes zero, so the plasmon can be many eV wide, and another zero could have counted. Its energy hasn't been tested against measurement."], "structure": {"cell": {"a": 4.332, "c": 22.2}, "sites": [["Y", "3a", 0, 0, 0], ["Rh", "6c", 0, 0, 0.1302], ["Rh", "6c", 0, 0, 0.3891], ["Ga", "6c", 0, 0, 0.2464], ["Al", "3b", 0, 0, 0.5]], "relaxed_in": "r²SCAN", "starting_structure": "a calculated one from the Alexandria database"}, "values": {"unscreened_plasma_energy_of_free_electrons_eV": 4.02, "least_unscreened_plasma_energy_over_polarisations_eV": 2.75, "polarisation_of_plasmon_and_onset": "across c", "lowest_plasmon_eV": 17.19, "interband_onset_eV": null, "reflectance_percent": {"450 nm": 46, "550 nm": 53, "633 nm": 52, "650 nm": 53}, "permittivity_at_633_nm": {"ε1": 2.4, "ε2": 21}, "interband_ε2": {"0.5 eV": 21, "0.75 eV": 24, "1 eV": 26, "1.25 eV": 30, "1.5 eV": 26, "2 eV": 20, "3 eV": 13, "5 eV": 7.4}, "colour_CIELAB": {"L*": 77, "a*": -3, "b*": 6, "C*": 7}, "sunlight_absorbed_by_an_opaque_piece_percent": 46, "daylight_through_a_10_nm_film_percent": 23, "width_of_hyperbolic_range_eV": 0.0, "absorption_of_a_small_sphere_in_water_um2_per_um3": {"400 to 700 nm": 15, "700 to 1350 nm": 4.9}, "mean_interband_ε2_from_800_to_2500_nm": 26}, "ground_state": {"method": "r²SCAN", "program": "dft", "energy_above_hull_meV_per_atom": 41, "magnetic_order": "none"}, "notes_on_the_results": {"notes": ["The free electrons' plasma energy is 4.02 eV (4.5 across c and 2.8 along c). The plasmon is given for light polarised across c, where the crystal conducts best. That polarisation's ε₁ first rises through zero at 0.84 eV, but with an ε₂ of 22 that is too damped to count as a plasmon. The lowest zero that is sharp, or has little loss, is the plasmon at 17.19 eV.", "Up to 8 eV, the mean ε₂ of the transitions between bands has a local peak of 30 at 1.2 eV. For light polarised across c, the ε₂ of the transitions between bands is already over 1 at 0.3 eV, the lowest energy that is looked at, so no onset is given. A clear window, in which it stays under 1 just above the plasmon, is looked for only where the plasmon lies under 5 eV.", "At 633 nm, depending on the polarisation, it reflects 54% across c and 49% along c, a contrast of 5 points.", "The absorption of a small sphere of it in water has no strong, clear peak between 0.5 and 5 eV, but rises to 61 μm² per μm³ by 5 eV. The sphere's plasmon needs ε₁ near −3.5 and a small ε₂.", "From 4.50 eV to 5.34 eV, ε₁ is negative for one polarisation and positive for another, and that is the widest of several such stretches. But to count as hyperbolic it has to be larger in size than ε₂ in both, and no such range is 0.05 eV wide. Within that stretch it comes nearest at 5.01 eV, where ε is −1.1 + 7.4i across c and 1.1 + 7.4i along c."]}, "run_times": {"this_property": ["r²SCAN single point with independent-particle optics (8 atoms, 500 k-points, 118 bands, k·p interpolation between the k-points): 75 s on 4 vCPUs (Intel Xeon)."]}}